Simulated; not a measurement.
{"formula": "Sr4MoO6", "space_group": "C2/c", "property": "surface energy and band edges", "of": {"face": "(0 0 1)", "terminations": ["Sr, with 2 O at 0.33 Å beneath it as cut", "O, with 2 Sr at 0.26 Å beneath it as cut"]}, "method": {"name": "r²SCAN+U (U = 2.7 eV on Mo) on a slab", "program": "dft", "known_error": "Magnets with a gap are untested, and on ten faces of other crystals ionisation energies were on average 0.8 eV too low in r²SCAN and 0.4 eV off in HSE06, and up to 1.7 and 1.1 too low. No slab in those tests had a U."}, "notes": ["The slab was started in the crystal's magnetic order, and no other was tried at the face.", "The band edges are the crystal's own, and leave out the face's states in the gap, which either side may hold.", "The moments are sizes, for each element's outermost atoms, however deep those lie. Each is within a sphere whose radius is about 0.4 of its atom's shortest bond, so a change in that bond at the face changes the value by that alone.", "The cut breaks 25.2 Sr–O (2.47 to 2.88 Å) and 2.1 Mo–O (2.12 Å) bonds per nm², for the two new faces together.", "The slab's two sides differ, so its energy and stress are their means, and any pair of numbers is in the order of the terminations.", "The slab is bare and stoichiometric. A learned potential (PET-OMat) chose its cut and starting positions, from which r²SCAN+U relaxed it, with its middle held. A reconstruction may have been missed.", "The remaining notes are on the crystal's structure and ground state.", "The gap in r²SCAN+U may be too narrow, but a U on Mo or W can also open a gap in a crystal that is really a metal.", "r²SCAN+U can choose the wrong magnetic order, or give one to a crystal that really has none.", "With a U, an order of the d orbitals can distort a crystal far more than it really does."], "caution": "Some of these results are doubtful; see the notes after them.", "structure": {"cell": {"a": 9.763, "b": 9.765, "c": 7.01, "beta": 90.74}, "sites": [["Sr", "4e", 0, 0.1109, 0.25], ["Sr", "4e", 0, 0.745, 0.25], ["Sr", "8f", 0.1823, 0.4289, 0.3886], ["Mo", "4c", 0.25, 0.25, 0], ["O", "8f", 0.0735, 0.3547, 0.0588], ["O", "8f", 0.135, 0.0826, 0.9301], ["O", "8f", 0.2415, 0.3184, 0.7127]], "relaxed_in": "r²SCAN+U (U = 2.7 eV on Mo)", "starting_structure": "a calculated one from the Alexandria database", "slab": {"atoms": 132, "thickness_A": 21.0, "surface_cell": {"a": 9.76, "b": 9.77, "gamma": 90.0}}}, "values": {"mean_surface_energy_J_per_m2": 1.05, "ionisation_energy_eV": [3.02, 2.19], "electron_affinity_eV": [1.51, 0.68], "empty_surface_states_below_conduction_bottom_eV": 0.12, "mean_tensile_surface_stress_averaged_over_directions_N_per_m": 0.4, "outer_atoms_move_out_from_slab_middle_A": [{"Sr": -0.3}, {"O": -0.18}], "moment_within_spheres_of_topmost_atoms_μB": [{"Mo": 0.87}, {"Mo": 1.04}], "their_moment_within_spheres_in_the_crystal_μB": [{"Mo": 1.09}, {"Mo": 1.09}]}, "ground_state": {"method": "r²SCAN+U", "program": "dft", "energy_above_hull_meV_per_atom": 27, "magnetic_order": "antiferromagnetic"}, "notes_on_the_results": {"notes": ["The lowest of the face's empty states lies only 0.80 eV under the lower of the two vacuum levels. If it's on that side, it may reach well outside the face.", "A calculation of the band edges in HSE06 failed.", "In the slab's middle, the orbitals that have a U started from the crystal's own filling. Near its faces they went on from a thinner slab's, which had started from that too. The free atoms were slightly shaken. Some or all of the outer Mo ions ended in another filling than the crystal's. The outer ions' other fillings weren't searched, and one may lie lower.", "The remaining notes are on the crystal's structure and ground state.", "The crystal's relaxation began in space group R-3c with 22 atoms in the primitive cell, and didn't keep that symmetry."]}, "run_times": {"this_property": ["The learned potential PET-OMat, first guess at the structure, which DFT may not use (44 atoms): 8 s on 4 vCPUs (AMD EPYC).", "The learned potential PET-OMat, screening and relaxations of candidate slabs, 6 runs: from 10 s (at most 96 atoms) to 8.6 min (at most 200 atoms, 9 faces) on 16 vCPUs (AMD EPYC), summing to 20 min.", "r²SCAN+U relaxation in a fixed cell, 9 runs (spin-polarised): from 99 s (44 atoms, 24 k-points, 6 steps) to 19 min (132 atoms, 4 k-points, cell with vacuum, 9 steps) on 16 vCPUs (AMD EPYC), summing to 68 min.", "r²SCAN+U relaxation in a fixed cell (220 atoms, 4 k-points, spin-polarised, cell with vacuum, 6 steps): 9.5 min on 32 vCPUs (AMD EPYC).", "r²SCAN+U single point, 16 runs (spin-polarised): from 14 s (44 atoms, 36 k-points) to 18 min (132 atoms, 9 k-points, cell with vacuum) on 16 vCPUs (AMD EPYC), summing to 65 min.", "r²SCAN+U single point with band energies, 4 runs (spin-polarised): from 9 s (44 atoms, 12 k-points, bands at 1 k-point) to 22 min (220 atoms, 4 k-points, bands at 14 k-points, cell with vacuum) on 16 vCPUs (AMD EPYC), summing to 43 min.", "HSE06 single point with band energies, 2 runs (44 atoms, 12 k-points, bands at 2 k-points, spin-polarised): 74 to 78 s each on 32 vCPUs (AMD EPYC).", "PBEsol+U single point, 2 runs (44 atoms, 4 k-points, spin-polarised): 26 s each on 4 vCPUs (AMD EPYC).", "PBEsol+U search for the lowest filling of the orbitals (44 atoms, 4 k-points, spin-polarised, light settings): 5.9 min on 4 vCPUs (AMD EPYC).", "HSE06 single point (132 atoms, 2 k-points, spin-polarised, cell with vacuum): 3.4 h on 32 vCPUs (Intel Xeon).", "HSE06 single point, unfinished (88 atoms, 4 k-points, spin-polarised, cell with vacuum): 20 h on 32 vCPUs (AMD EPYC).", "Together these used 807 vCPU-hours.", "These runs were for 5 cuts of its faces together."]}}